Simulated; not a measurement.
{"formula": "CrAg8", "space_group": "I4/mmm", "property": "relaxed structure and formation energy", "method": {"name": "r²SCAN", "program": "dft", "known_error": "On magnetic metals in our tests, it missed measured formation enthalpies by 0.08 eV per atom and volumes by 2% on average. Its competing phases and elements may have used any of our builds. Put on one zero, their energies agreed within 0.13 meV per atom in nine of ten, but about one magnetic run in fifty ended in another state."}, "notes": ["A learned potential took the relaxation's first steps, and DFT finished it. No distortion of lower symmetry was looked for, except any that an order of spins or orbitals brings, so the crystal may be unstable against one.", "The hull is built from a list of measured and predicted phases of these elements, in the same method. Most of those were relaxed by a learned potential and then loosely by DFT, which in a few left the potential's cell as it was.", "In our tests the cohesive energies of 22 transition metals missed by 0.4 eV per atom on average, and a compound carries its elements' errors in proportion.", "The states at the Fermi level are averaged over about 0.1 eV.", "A label such as Ag1 counts that element's sites, in the structure's order.", "The formation energy is relative to antiferromagnetic bcc Cr and fcc Ag.", "Our list of phases has no other structure of this formula, so none was compared.", "r²SCAN puts the magnetic metals Cr, Fe and Co too low in energy beside many of their compounds, so one that has been made can seem unstable, most of all where that element is among its competing phases. In our tests, the formation energies of CoSb, Co₂P, Zr₂Co, HfCo₂, FeGe, FeSi and Cr₃Si lay about 0.1 to 0.2 eV per atom above measured ones, but those of Pt's alloys with Cr or Fe (CrPt₃, FePt, FePt₃ and Fe₃Pt) lay about as far below.", "r²SCAN can give a metal moments that are too large, or that the real one lacks, and can choose the wrong order."], "values": {"formation_energy_eV_per_atom": 0.074, "energy_above_hull_meV_per_atom": 74, "cohesive_energy_eV_per_atom": 2.86, "band_gap_eV": 0.0, "states_at_fermi_level_per_eV_per_atom": 0.26, "unenhanced_sommerfeld_coefficient_mJ_per_K2_per_mol_of_atoms": 0.62, "density_g_per_cm3": 9.8, "volume_Å3_per_atom": 17.22, "magnetic_order": "ferromagnetic", "kind_of_order_is_decided_in_this_method": true, "net_moment_μB_per_formula_unit": 4.65, "dimensions_of_bonding": 3, "is_polar": false, "nearest_neighbours_Å": {"Ag–Ag": 2.89, "Cr–Ag": 2.89}, "neighbours": {"Cr": "12 Ag at 2.89 Å [cuboctahedron]", "Ag1": "10 Ag (6 at 2.89 and 4 at 2.91 Å) and 2 Cr at 2.89 Å [cuboctahedron]", "Ag2": "1 Cr at 2.89 Å and 11 Ag (4 at 2.89 and 7 at 2.91 Å) [cuboctahedron]"}, "lowest_mixture_of_other_formulas": [{"formula": "Ag", "share_of_atoms": 0.889}, {"formula": "Cr", "share_of_atoms": 0.111}], "energy_above_that_mixture_meV_per_atom": 74}, "structure": {"cell": {"a": 8.701, "c": 4.094}, "sites": [["Cr", "2a", 0, 0, 0], ["Ag", "8h", 0.3341, 0.3341, 0], ["Ag", "8i", 0.3325, 0, 0]], "relaxed_in": "r²SCAN", "before_relaxation": {"source": "a calculated one from the Alexandria database", "space_group": "I4/mmm", "cell": {"a": 8.813, "c": 4.112}, "sites": [["Cr", "2a", 0, 0, 0], ["Ag", "8h", 0.3346, 0.3346, 0], ["Ag", "8i", 0.3319, 0, 0]]}}, "run_times": {"relaxation_and_ground_state": ["The learned potential PET-OMat, first guess at the structure, which DFT may not use (9 atoms): 10 s on 4 vCPUs (AMD EPYC).", "r²SCAN single point, 4 runs (9 atoms, spin-polarised): from 15 s (81 k-points) to 66 s (648 k-points) on 4 vCPUs (Intel Xeon), summing to 2.4 min.", "r²SCAN single point, 6 runs (spin-polarised): from 19 s (9 atoms, 768 k-points, light settings) to 3.4 min (36 atoms, 192 k-points, light settings) on 16 vCPUs (Intel Xeon), summing to 6.0 min.", "r²SCAN relaxation, 3 runs (spin-polarised): from 18 s (9 atoms, 648 k-points, 4 steps) to 53 s (18 atoms, 300 k-points, 4 steps) on 16 vCPUs (Intel Xeon), summing to 1.7 min.", "r²SCAN single point (18 atoms, 300 k-points, spin-polarised): 5.7 min on 32 vCPUs (Intel Xeon).", "r²SCAN relaxation (18 atoms, 300 k-points, spin-polarised, 5 steps): 16 min on 32 vCPUs (Intel Xeon).", "r²SCAN single point with band energies (9 atoms, 648 k-points, bands at 134 k-points, spin-polarised): 11 s on 16 vCPUs (AMD EPYC).", "Together these used 14 vCPU-hours."]}}